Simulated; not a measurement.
{"formula": "Ge2SeS", "space_group": "P2_1/m", "property": "point defect", "of": {"defect": "S vacancy"}, "method": {"name": "HSE06 supercell at one k-point, with the atoms held where r²SCAN+rVV10 left them after a search in PBEsol, and corrected for its size", "program": "VASP 6.6.1, with our DFT code for the band gap and the permittivities, and pydefect 0.10.1 for the correction", "known_error": "Seven anion vacancies' levels were 0.5 eV from measured ones on average."}, "notes": ["Charges from +2 to 0 were calculated, in a supercell of 48 atoms whose images lie 9.7 Å apart. There, at one mean-value k-point, away from Γ, VASP relaxed seven defect structures with PBEsol, and then, with r²SCAN+rVV10, the best at each charge that the defect held. A relaxation stops, often at its first step in the second functional, once it is predicted to gain under 4 meV more in the first or 8 meV in the second, and that gain is counted. One that runs out of steps may have up to 50 meV left. The size correction (after Kumagai and Oba) uses a static permittivity of 17 to 22 by axis.", "The remaining notes are on the crystal's structure and ground state.", "The gap in r²SCAN+rVV10 is typically 20 to 30% too narrow, by our tests."], "caution": "Some of these results are doubtful; see the notes after them.", "values": {"host_band_gap_eV": 1.54, "stable_charges": null, "transition_levels": [{"charges": "+2/0", "above_valence_band_eV": 0.55, "below_conduction_band_eV": 0.99}]}, "structure": {"cell": {"a": 4.499, "b": 3.708, "c": 10.725, "beta": 90.54}, "sites": [["Ge", "2e", 0.1103, 0.25, 0.3669], ["Ge", "2e", 0.3631, 0.25, 0.8847], ["Se", "2e", 0.5082, 0.25, 0.6536], ["S", "2e", 0.9856, 0.25, 0.1462]], "relaxed_in": "r²SCAN+rVV10", "starting_structure": "an ordered model of a disordered alloy, made by putting other elements into a structure from the Materials Project or the Crystallography Open Database and relaxing it with the learned potential PET-OMat"}, "ground_state": {"method": "r²SCAN+rVV10", "program": "our DFT code", "energy_above_hull_meV_per_atom": 30, "magnetic_order": "none"}, "repeats": [{"of": "the study of a defect in HSE06", "report": ["Where the record gives no value, any figure that this repeat has for it isn't a value either.", "Our DFT code repeated one HSE06 run for each charge that counts, on the structure that was picked from VASP's runs, with its own PAW files. Counting from the valence-band top, it has (+2/0) at 0.53 eV (0.55 eV). VASP's values are in brackets. The gap, the step from the supercell's k-point to the true valence-band top and the permittivity weren't repeated. Our DFT code's orbitals weren't examined, so VASP's runs decide which states count.", "VASP finds no acceptor level, and the states that our DFT code repeated give none.", "The repeat doesn't remove any doubt that the notes give."], "run_times": {"this_calculation": ["Our DFT code, HSE06 single point, 4 runs (1 k-point): from 40 s (47 atoms) to 2.0 min (47 atoms, spin-polarised, charged cell) on 16 vCPUs (AMD EPYC), summing to 4.2 min.", "pydefect, finite-size charge corrections, 2 runs: 2 s each on 4 vCPUs (AMD EPYC).", "Our DFT code, r²SCAN+rVV10 single point with band energies (8 atoms, 120 k-points, bands at 26 k-points): 14 s on 4 vCPUs (AMD EPYC).", "Together these used 69 vCPU-minutes."]}}], "notes_on_the_results": {"notes": ["VASP then ran HSE06 on three of the defect's structures and on the perfect cell, with the atoms held. Those are the states that were stable in r²SCAN or might become so, and the hybrid hasn't tested any other charge. The valence-band top is the perfect cell's highest level, moved by r²SCAN's step from its k-point to the true top, and the gap of 1.5 eV is HSE06's by our DFT code.", "The study in r²SCAN has these doubts. A separate search, for the crystal's doping limits, found this defect lower, with a formation energy at the valence-band top of 2.76 eV at a charge of −1 and 3.82 eV at −2. So which charges are stable isn't settled, nor is any level or energy that this undercuts. The hybrid ran only on its structures, so a level beside a charge of −1 and −2 isn't settled here either.", "As the Fermi level rises through the gap, the defect's charge seems to go from +2 to 0. (+2/0) lies 0.55 eV above the valence-band top and 0.99 eV below the conduction-band bottom. It takes more than one electron at once (negative U), and there the charge +1 lies 0.18 eV higher. No negative state was found to be stable in the gap.", "Counting from the valence-band top, the study from r²SCAN+rVV10's energies, in the same gap, has (+2/0) at 0.39 eV.", "At a charge of +2, its 3 nearest Ge (at first 2.44 Å away) move by 0.5 to 0.8 Å outwards. At a charge of 0, its 3 nearest Ge (at first 2.44 Å away) move by up to 0.7 Å outwards and 0.7 Å inwards.", "No run was made at a negative charge, since the search stops where PBEsol shows no level of the defect's own for more electrons, so such a state isn't ruled out."]}, "run_times": {"this_property": ["Our DFT code, r²SCAN single point, 2 runs (8 atoms): 7 s (60 k-points) and 12 s (200 k-points) on 4 vCPUs (AMD EPYC).", "Our DFT code, r²SCAN single point with band energies, 3 runs (8 atoms): from 6 s (60 k-points, bands at 24 k-points) to 16 s (60 k-points, bands at 110 k-points) on 4 vCPUs (AMD EPYC), summing to 33 s.", "Our DFT code, HSE06 single point with band energies (8 atoms, 96 k-points, bands at 4 k-points): 1.8 min on 16 vCPUs (AMD EPYC).", "Our DFT code, r²SCAN DFPT Γ-point phonons, permittivity and Born charges with their ground state (8 atoms, 120 k-points, 360-point k-mesh for the density and further k-points of its own for the field's response): 2.0 min on 16 vCPUs (AMD EPYC).", "pydefect, finite-size charge corrections, 8 runs: 2 s each on 4 vCPUs, summing to 16 s.", "Its runs, timed or not, include those on the perfect crystal, and the semilocal search for the defect's structures."]}}